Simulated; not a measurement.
{"formula": "Y4Fe3In16", "space_group": "P4/mmm", "property": "orbital make-up of the electronic states", "method": {"name": "r²SCAN, with Löwdin's projections of the states", "program": "our DFT code", "known_error": "In our tests on 61 crystals, our DFT code and VASP agreed within 0.05 eV on a centre and 1 point on a share nine times in ten, but another choice of orbitals often changes a share by 10 to 60% of itself, and typically moves a centre by 0.1 eV, or by 0.3 for an early metal's d and 0.7 for a metal's p."}, "notes": ["Our DFT code projects the states on free atoms' orbitals, made orthogonal by Löwdin's method, and our own script averages over energy, so counts and shares are approximate.", "A shell's centre is the mean energy of the middle 80% of its filled states, over all its element's atoms, and its marks are the means around their 10% and 90% points. Its count includes its share of the bonds, so a formally empty shell has one too.", "Energies are from the Fermi level, and states are counted down to −12 eV, or −17 for Y 4d, In 5s and In 5p. A shell may have gaps between its marks, so its centre is a mean and needn't be a level. Weight in a distant band can pull a mark far out, and the centre too.", "Densities of states are of both spins, and are converged to about 5%, except beside narrow peaks and in dips. Those at the Fermi level are averaged over about 0.1 eV, so beside a steep edge they take in its tail.", "The rest of the states lies in shells that aren't named, such as most elements' outer s, or in no orbital, as between the atoms. Most metals' empty p shells aren't projected on, so their neighbours' counts and shares take in part of that weight.", "The d shell of Y is wide enough to take in part of the neighbours' states, so its weight in the filled states and at the Fermi level can be too high.", "These states are calculated without spin–orbit coupling, which would split In 5p.", "The remaining notes are on the crystal's structure and ground state.", "r²SCAN puts the magnetic metals Cr, Fe and Co too low in energy beside many of their compounds, so one that has been made can seem unstable, most of all where that element is among its competing phases.", "r²SCAN can give a metal moments that are too large, or that the real one lacks, and can choose the wrong order."], "caution": "The crystal's structure or ground state is in some doubt; see the notes after the results.", "values": {"filled_shells": {"Y 4d": {"electrons_per_atom": 2.3, "centre_eV": -2.34, "lower_mark_eV": -6.1, "upper_mark_eV": -0.5}, "Fe 3d": {"electrons_per_atom": 6.8, "centre_eV": -2.64, "lower_mark_eV": -3.9, "upper_mark_eV": -0.7}, "In 5s": {"electrons_per_atom": 1.1, "centre_eV": -5.88, "lower_mark_eV": -8.8, "upper_mark_eV": -2.3}, "In 5p": {"electrons_per_atom": 2.1, "centre_eV": -3.3, "lower_mark_eV": -7.5, "upper_mark_eV": -0.9}}, "states_at_the_fermi_level_per_eV_per_atom": 0.4, "mean_states_per_eV_per_atom_in_ranges_from_the_fermi_level": {"−1.5 to 0 eV": 0.49, "−0.3 to 0 eV": 0.39, "0 to 0.3 eV": 0.41, "0 to 1.5 eV": 0.53}, "shares_at_the_fermi_level_percent": {"In 5p": 34, "Fe 3d": 32, "Y 4d": 19, "In 5s": 11, "the rest": 4}, "states_at_the_fermi_level_per_eV_per_atom_of_its_element": {"Y 4d": 0.43, "Fe 3d": 0.98, "In 5s": 0.063, "In 5p": 0.2}}, "structure": {"cell": {"a": 6.59, "c": 12.205}, "sites": [["Y", "4i", 0, 0.5, 0.1912], ["Fe", "1a", 0, 0, 0], ["Fe", "2e", 0, 0.5, 0.5], ["In", "2g", 0, 0, 0.2133], ["In", "2h", 0.5, 0.5, 0.1961], ["In", "4j", 0.2755, 0.2755, 0], ["In", "8r", 0.2513, 0.2513, 0.3796]], "relaxed_in": "r²SCAN", "starting_structure": "a guess, made by putting other elements into a known structure and scaling its cell"}, "ground_state": {"method": "r²SCAN", "program": "our DFT code", "energy_above_hull_meV_per_atom": 75, "magnetic_order": "antiferromagnetic"}, "notes_on_the_results": {"notes": ["Within 1.5 eV of the Fermi level the density of states, per eV and atom and averaged over about 0.1 eV, is highest (0.76) at −1.40 eV. Within 1.5 eV of the Fermi level it is lowest (0.37) at −0.20 eV.", "The remaining notes are on the crystal's structure and ground state.", "In its magnetic order, a distortion shifts atoms by up to 0.02 Å, which is averaged out in the structure that is given."]}, "run_times": {"this_property": ["Our DFT code, r²SCAN single point with density of states (46 atoms, 108 k-points, 300-point k-mesh for the density of states, spin-polarised): 7.9 min on 16 vCPUs (AMD EPYC)."]}}